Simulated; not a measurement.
{"formula": "Mg5Ga", "space_group": "P-6m2", "property": "optical response and colour of a metal", "method": {"name": "r²SCAN", "program": "dft", "known_error": "In our tests on 21 metals, its reflectance near 633 nm missed the measured one by 4 percentage points in the median, but by 19 to 28 in copper, TiN and AuAl₂, and in an earlier test by 38 in VN."}, "notes": ["The spectrum is that of independent particles, without local fields or spin–orbit coupling. The free electrons' damping isn't calculated, but taken as 0.1 eV. The transitions between bands are smeared by 0.1 eV, and their lifetimes, which would smooth peaks and dips, are left out.", "A reflectance is a flat surface's at normal incidence, and the colour is that of its mirror reflection in daylight. They and ε are means over polarisations. The film is free-standing and has that mean ε, and the sunlight is AM1.5G. The sphere is far smaller than the wavelength, and a value for a range is a mean over photon energy.", "The lowest plasmon is taken as the first energy at which ε₁ rises through zero with an ε₂ under 2, or under 5 if that zero is sharp. The strongest peak of energy loss can lie far higher. Over 8 eV ε₁ often grazes zero, so the plasmon can be many eV wide, and another zero could have counted. Its energy hasn't been tested against measurement."], "structure": {"cell": {"a": 3.187, "c": 14.663}, "sites": [["Mg", "1a", 0, 0, 0], ["Mg", "2g", 0, 0, 0.3496], ["Mg", "2h", "1/3", "2/3", 0.1749], ["Ga", "1d", "1/3", "2/3", 0.5]], "relaxed_in": "r²SCAN", "starting_structure": "a calculated one from the Alexandria database"}, "values": {"unscreened_plasma_energy_of_free_electrons_eV": 6.81, "least_unscreened_plasma_energy_over_polarisations_eV": 6.74, "polarisation_of_plasmon_and_onset": "none, as they are those of the mean ε", "lowest_plasmon_eV": 11.59, "interband_onset_eV": null, "reflectance_percent": {"450 nm": 87, "550 nm": 89, "633 nm": 88, "650 nm": 88}, "permittivity_at_633_nm": {"ε1": -33, "ε2": 14}, "interband_ε2": {"0.5 eV": 140, "0.75 eV": 114, "1 eV": 69, "1.25 eV": 50, "1.5 eV": 30, "2 eV": 12, "3 eV": 3.6, "5 eV": 0.8}, "plasmonic_quality_−ε1/ε2_at_633_nm": 2.5, "colour_CIELAB": {"L*": 95, "a*": -1, "b*": 1, "C*": 1}, "sunlight_absorbed_by_an_opaque_piece_percent": 12, "daylight_through_a_10_nm_film_percent": 20, "width_of_hyperbolic_range_eV": 0.0, "absorption_of_a_small_sphere_in_water_um2_per_um3": {"400 to 700 nm": 5.4, "700 to 1350 nm": 1.3}, "mean_interband_ε2_from_800_to_2500_nm": 81}, "ground_state": {"method": "r²SCAN", "program": "dft", "energy_above_hull_meV_per_atom": 64, "magnetic_order": "none"}, "notes_on_the_results": {"notes": ["The free electrons' plasma energy is 6.81 eV (6.7 across c and 6.9 along c). With the transitions between bands, the lowest plasmon lies at 11.59 eV, where the mean ε₁ rises through zero and ε₂, with the free electrons' part, is 0.07.", "The mean ε₂ of the transitions between bands is already over 1 at 0.3 eV, the lowest energy that is looked at, so no onset is given. But it falls under 1 higher up. Counting only energies below 5 eV, it stays there longest from 4.67 eV, and that stretch lasts up to 18 eV, as far as is looked. A clear window, in which it stays under 1 just above the plasmon, is looked for only where the plasmon lies under 5 eV.", "The absorption of a small sphere of it in water has no strong, clear peak between 0.5 and 5 eV, but rises to 224 μm² per μm³ by 5 eV. The sphere's plasmon needs ε₁ near −3.5 and a small ε₂.", "The remaining notes are on the crystal's structure and ground state.", "Another structure of this formula, one from the Materials Project in space group Cm, lies 13 meV per atom below the crystal."]}, "run_times": {"this_property": ["r²SCAN single point with independent-particle optics (6 atoms, 588 k-points, 71 bands, k·p interpolation between the k-points): 1.8 min on 4 vCPUs (Intel Xeon)."]}}